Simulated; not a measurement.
{"formula": "V2MoRu3", "space_group": "P4/mmm", "property": "Bader charges", "method": {"name": "r²SCAN, with Bader's analysis of the density", "program": "our DFT code", "known_error": "In our tests on over 100 crystals, our DFT code's and VASP's mean charges of an element differed by 0.01 e in the median, and by about 0.3 e at most, in perchlorates, where our DFT code's match a calculation with all the electrons."}, "notes": ["Sites are numbered by element in the order of the structure's list, and are given only where an element's atoms differ by 0.05 e or more.", "A Bader charge is not an oxidation state: in a salt it's usually smaller, and in an alloy it also counts how the atoms share the space.", "Our own script averages the atoms' charges, and gives any maximum of the density on a bond between two like atoms of a non-metal or metalloid to those atoms.", "Electrons between the atoms, as in an electride, count as an atom's unless the density has a maximum there."], "caution": "The crystal's structure or ground state is in some doubt; see the notes after the results.", "values": {"mean_charges_e": {"V": 1.13, "Mo": 0.59, "Ru": -0.95}, "charges_of_unlike_sites_e": {"Ru1": -1.05, "Ru2": -0.9}, "mean_basin_volumes_Å3": {"V": 8.8, "Mo": 14.8, "Ru": 16.8}}, "structure": {"cell": {"a": 2.903, "c": 9.844}, "sites": [["V", "2g", 0, 0, 0.3397], ["Mo", "1a", 0, 0, 0], ["Ru", "1d", 0.5, 0.5, 0.5], ["Ru", "2h", 0.5, 0.5, 0.1946]], "relaxed_in": "r²SCAN", "starting_structure": "a calculated one from the Alexandria database"}, "ground_state": {"method": "r²SCAN", "program": "our DFT code", "energy_above_hull_meV_per_atom": 77, "magnetic_order": "ferromagnetic", "kind_of_order_is_decided_in_this_method": false}, "notes_on_the_results": {"notes": ["The remaining notes are on the crystal's structure and ground state.", "The magnetic order is undecided, since the lowest states are too close to rank with confidence. DFT often gives a metal weak moments that the real one lacks, so this one's may not be real."]}, "run_times": {"this_property": ["Our DFT code, r²SCAN single point with Bader charges (6 atoms, 1,152 k-points, spin-polarised): 74 s on 4 vCPUs (AMD EPYC)."]}}